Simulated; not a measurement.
{"formula": "Ag2SnSe2", "space_group": "R-3m", "property": "band gap", "method": {"name": "HSE06, without phonons or spin–orbit coupling, but for the values that name the coupling", "program": "dft", "known_error": "In our tests HSE06 closed several narrow gaps, of up to 0.3 eV, and an optical one of 0.75 eV. A zero can also be false where the real crystal has a lower symmetry."}, "notes": ["The calculation keeps the crystal's symmetry, so it could miss a gap that needs orbitals or charges to order, or atoms to pair.", "The remaining notes are on the crystal's structure and ground state.", "r²SCAN puts Cu's and Ag's filled d levels too high, so such a compound's gap is typically 0.6 to 1.1 eV too narrow, and can close."], "values": {"band_gap_eV": 0.0, "band_gap_with_spin_orbit_eV": 0.0}, "structure": {"cell": {"a": 4.238, "c": 22.061}, "sites": [["Ag", "6c", 0, 0, 0.2009], ["Sn", "3a", 0, 0, 0], ["Se", "6c", 0, 0, 0.4119]], "relaxed_in": "r²SCAN", "starting_structure": "a calculated one from the Alexandria database"}, "ground_state": {"method": "r²SCAN", "program": "dft", "energy_above_hull_meV_per_atom": 89, "band_gap_eV": 0.0, "band_gap_with_spin_orbit_eV": 0.0, "magnetic_order": "none"}, "notes_on_the_results": {"notes": ["The valence and conduction bands overlap, by at least 0.11 eV.", "When HSE06 is made self-consistent with spin–orbit coupling, any gap is still under 0.05 eV."]}, "run_times": {"this_property": ["HSE06 single point with band energies (5 atoms, 196 k-points, bands at 4 k-points): 35 s on 16 vCPUs (Intel Xeon).", "HSE06 single point (5 atoms, 196 k-points): 14 s on 16 vCPUs (AMD EPYC).", "HSE06+SOC single point with band energies (5 atoms, 196 k-points, bands at 2 k-points): 2.9 min on 16 vCPUs (AMD EPYC).", "Together these used 59 vCPU-minutes."]}}